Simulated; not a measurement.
{"material": "amorphous N₃₉H₃₁Si₃₀ at 2.412 g/cm³", "nominal_atomic_percent": {"H": 31.0, "N": 39.0, "Si": 30.0}, "how_its_cells_were_made": "Learned potentials (NEPs) cooled 6 melts of about 127 atoms (starting temperature 4000 K) at 8.8 to 35 K/ps, at the stated density. Of several coolings of each, the amorphous one of lowest energy was annealed by the learned potential PET-MAD. The amorphous ones were 1 from NEP89 and 5 from the NEP fitted to PBEsol. VASP, in r²SCAN+rVV10 without spin, then relaxed each glass's atoms at 0 K. Springs hindered gas molecules from forming while it was hot. The density is an input. So fast a quench leaves far more dangling bonds than a real film has, and the composition may really crystallise or unmix.", "cell": "Number 1 of 3. One cell's values scatter about the glass's.", "atoms_in_the_cell": {"H": 39, "N": 49, "Si": 38}, "structure": {"method": "A learned potential's quench, last relaxed in r²SCAN+rVV10 by our DFT code.", "cubic_cell_side_angstrom": 10.727, "positions_angstrom": {"H": [[3.97, 8.86, 7.93], [7.33, 0.23, 2.1], [8.93, 4.43, 3.69], [7.68, 6.96, 9.24], [0.53, 1.66, 4.27], [2.15, 9.33, 6.4], [4.94, 8.34, 4.58], [6.47, 9.05, 7.55], [0.7, 7.59, 8.97], [2.6, 1.45, 9.54], [6.1, 0.64, 7.17], [2.0, 9.95, 8.69], [7.88, 5.56, 7.35], [2.94, 7.06, 9.81], [2.54, 0.73, 7.75], [8.48, 4.69, 10.05], [5.08, 6.26, 1.49], [1.53, 9.46, 3.89], [9.46, 5.08, 1.77], [9.98, 4.88, 7.39], [5.38, 7.58, 9.18], [8.27, 6.34, 1.49], [0.66, 2.81, 6.53], [6.29, 3.94, 2.56], [8.37, 8.36, 0.15], [4.64, 0.57, 8.41], [7.16, 9.88, 10.04], [5.62, 1.26, 3.02], [7.33, 2.04, 1.48], [9.3, 8.54, 8.85], [5.56, 0.49, 0.88], [0.27, 10.01, 10.34], [9.63, 2.8, 9.59], [0.38, 4.19, 4.49], [7.66, 8.37, 2.45], [6.82, 4.19, 0.74], [10.01, 6.51, 10.39], [3.29, 8.72, 10.28], [6.34, 6.73, 0.5]], "N": [[10.39, 8.06, 6.62], [5.38, 8.01, 5.52], [2.02, 6.62, 1.94], [5.68, 5.45, 4.5], [8.11, 7.18, 4.94], [4.57, 2.85, 0.29], [8.22, 1.93, 1.02], [3.16, 6.42, 4.61], [2.63, 3.78, 8.11], [4.35, 0.28, 9.34], [7.19, 9.9, 4.28], [6.28, 2.23, 5.01], [10.47, 5.03, 1.92], [7.83, 10.47, 9.56], [9.59, 10.48, 2.3], [6.5, 2.12, 9.75], [3.73, 3.02, 5.44], [7.38, 9.07, 7.09], [1.56, 10.0, 5.92], [0.2, 2.7, 7.42], [9.76, 10.69, 7.39], [8.19, 2.22, 6.57], [1.45, 1.82, 4.65], [5.33, 3.08, 7.49], [4.35, 8.21, 3.06], [8.92, 1.56, 3.81], [1.64, 9.76, 2.93], [9.25, 1.94, 9.21], [0.3, 6.8, 4.29], [1.67, 1.77, 9.78], [1.69, 6.24, 6.98], [3.06, 1.18, 7.01], [2.21, 4.01, 1.12], [10.28, 7.92, 1.92], [7.08, 5.31, 6.78], [2.88, 6.04, 9.8], [2.71, 1.23, 1.57], [9.77, 9.48, 4.79], [5.91, 4.99, 9.31], [0.14, 2.17, 1.41], [3.73, 0.51, 4.26], [1.35, 4.47, 4.61], [4.33, 5.67, 1.88], [8.31, 4.26, 4.48], [0.8, 10.2, 0.45], [4.36, 5.72, 7.11], [9.86, 5.7, 7.99], [0.27, 4.07, 9.97], [3.89, 3.23, 3.12]], "Si": [[6.22, 10.43, 2.9], [5.15, 1.29, 10.46], [2.9, 5.49, 8.04], [5.99, 3.65, 10.38], [0.29, 6.95, 7.71], [3.39, 9.58, 9.1], [3.18, 10.59, 2.63], [0.25, 9.53, 1.94], [4.64, 6.46, 5.53], [6.46, 1.99, 6.74], [8.78, 10.49, 3.85], [3.67, 2.79, 7.11], [5.71, 4.75, 7.62], [2.43, 3.2, 4.41], [5.11, 4.59, 3.12], [1.61, 6.04, 5.22], [4.73, 1.97, 4.3], [7.99, 2.58, 4.85], [8.6, 7.8, 1.48], [6.34, 6.61, 9.75], [3.36, 6.96, 2.98], [1.17, 3.09, 8.81], [3.37, 2.79, 1.47], [8.57, 9.65, 8.21], [2.47, 0.66, 5.45], [2.81, 5.57, 0.78], [0.4, 6.55, 2.52], [9.75, 7.74, 5.03], [10.62, 9.72, 6.26], [7.35, 5.58, 5.1], [0.52, 3.79, 0.97], [7.01, 8.57, 5.46], [9.78, 5.26, 9.64], [7.98, 1.37, 10.11], [4.77, 9.19, 1.7], [9.45, 1.45, 2.1], [9.53, 1.7, 7.56], [1.29, 1.11, 0.59]]}}, "density": {"method": "It's an input.", "g_per_cm3": 2.41}, "pressure": {"method": "The static pressure at that density, in r²SCAN+rVV10 by our DFT code.", "known_error": "It was within 1.5 GPa of VASP's in 19 films. It depends on the quench, and isn't a prediction of a deposited film's stress.", "gpa": 0.6}, "thermal_conductivity": {"method": "Calculated by the harmonic theory of Allen and Feldman, in r²SCAN+rVV10 without spin, by our plane-wave PAW DFT code. That relaxed the cell's atoms again at its volume, to 0.003 eV/Å, and found its force constants by perturbation theory, at 500 eV and the k-point (¼, ¼, ¼). They were interpolated to 4×4×4 wavevectors, with the long-ranged forces of the Born charges. A mode's diffusivity sums its couplings to the others by the heat flux, and we gave that sum's delta function a Gaussian's standard deviation of 1.8 meV, which is four spacings of the lower half of the modes. The modes have Bose–Einstein statistics, and the structure is frozen at every temperature. Anharmonicity, the long free paths of sound waves, any electrons' heat and a film's interfaces are left out.", "known_error": "It failed its check, and can read far too low. For 17 films of silicon nitride, silicon and carbon at room temperature, it gave a median 0.7 of the measured value, and 0.4 to 1.0 for eight in ten. It told them apart no better than one constant does. Hydrogenated silicon came out at a third of the measured value, and a bulk diamond-like carbon at under a tenth. Three carbon films read 0.8 to 1.5 at room temperature, and 0.4 to 0.9 at 100 K.", "cautions": ["Some of these results are doubtful; see the notes after them."], "at_300_k_w_per_m_k": 0.935, "along_x_y_and_z_at_300_k_w_per_m_k": [0.926, 0.908, 0.971], "by_temperature_w_per_m_k": {"100 K": 0.374, "150 K": 0.576, "200 K": 0.73, "250 K": 0.846, "300 K": 0.935, "400 K": 1.06, "500 K": 1.13, "600 K": 1.18}, "notes_on_the_results": {"cautions": ["In this cell, halving or doubling the Gaussian changes the value at 100 K by 12%."]}}, "dielectric_response": {"method": "Perturbation theory in r²SCAN+rVV10 by our DFT code, on a shifted 2×2×2 mesh, with the ions' part from the harmonic modes at Γ. One soft mode can dominate that part in a cell.", "known_error": "These weren't checked against measurements, and defect levels in a quenched cell's gap can inflate them. In 16 cells the electronic constant was a median 7% above that of a method in VASP, and the static one 11%.", "electronic_dielectric_constant": 3.85, "static_dielectric_constant": 7.04, "mean_born_charges_e": {"H": -0.03, "N": -2.25, "Si": 2.93}}, "notes_on_the_results": {"remarks": ["3 melts gave no relaxation. The relaxation stalled."]}, "run_times": ["r²SCAN+rVV10 relaxation, perturbation theory with a field and Allen–Feldman sums in our DFT code (126 atoms): 831 s on 16 vCPUs (AMD EPYC)."]}